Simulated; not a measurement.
{"series": "N on As's site in different crystals, at a charge of 0, as a scatterer of heat", "what_changes": "the host, in order of its own conductivity", "about": "These values are gathered from the members' own records, and the series may have further members that aren't given here. A pair of members is compared in the methods that have both. The methods disagree on it if two put it in opposite orders, each by more than any stated margin, and it's otherwise too close to tell if one is within that margin. Signs are counted likewise. A percentage is null where the mean size is within the margin. Agreement between methods doesn't show that they're right.", "quantities": [{"quantity": "the thermal resistivity that 1e20 defects per cm³ add at 300 K, in m K/kW", "methods_and_checks": ["Each value is from VASP's force constants in that method, our T-matrix for one defect, and phono3py's Boltzmann equation, with our own sum over the three lowest branches. HSE06 and PBEsol take part of their force constants from r²SCAN, so the three aren't independent. Scattering by free carriers is left out, and for dopants that give them the measured added resistivity is typically four times r²SCAN's. For other impurities r²SCAN's is typically off by a factor of 1.6, either way. Both missed our pass mark of 1.5. Defects nearly always lower the conductivity, so the tally of signs says little here."], "members": [{"member": "InAs", "r²SCAN": 12.1, "HSE06": 10.1, "PBEsol": 14.0}, {"member": "GaAs", "r²SCAN": 7.93, "HSE06": 7.44, "PBEsol": 7.89}, {"member": "AlAs", "r²SCAN": 11.0, "HSE06": 10.9, "PBEsol": 11.4}, {"member": "BAs", "r²SCAN": 4.09, "HSE06": 3.81, "PBEsol": 4.03}], "agreement": {"all methods": {"on_each_member's_sign": {"agree": 4, "disagree": 0}, "on_each_pair's_order": {"agree": 5, "disagree": 1}}, "HSE06 against r²SCAN": {"on_each_member's_sign": {"agree": 4, "disagree": 0}, "on_each_pair's_order": {"agree": 5, "disagree": 1}, "mean_difference": -0.717, "mean_absolute_difference_as_percent_of_the_mean_size": 8.2, "mean_absolute_difference_in_changes_between_members_as_percent_of_their_mean_size": 21.8}, "PBEsol against r²SCAN": {"on_each_member's_sign": {"agree": 4, "disagree": 0}, "on_each_pair's_order": {"agree": 6, "disagree": 0}, "mean_difference": 0.55, "mean_absolute_difference_as_percent_of_the_mean_size": 6.8, "mean_absolute_difference_in_changes_between_members_as_percent_of_their_mean_size": 23.3}}}, {"quantity": "the fall in the conductivity, as a mean over directions, at 300 K with 1e20 defects per cm³, in per cent", "methods_and_checks": ["Each value is from VASP's force constants in that method, our T-matrix for one defect, and phono3py's Boltzmann equation, with our own sum over the three lowest branches. HSE06 and PBEsol take part of their force constants from r²SCAN, so the three aren't independent. Scattering by free carriers is left out, and for dopants that give them the measured added resistivity is typically four times r²SCAN's. For other impurities r²SCAN's is typically off by a factor of 1.6, either way. Both missed our pass mark of 1.5. Defects nearly always lower the conductivity, so the tally of signs says little here."], "members": [{"member": "InAs", "r²SCAN": 23.5, "HSE06": 22.2, "PBEsol": 23.1}, {"member": "GaAs", "r²SCAN": 25.5, "HSE06": 25.9, "PBEsol": 22.6}, {"member": "AlAs", "r²SCAN": 52.3, "HSE06": 52.0, "PBEsol": 44.5}, {"member": "BAs", "r²SCAN": 85.5, "HSE06": 86.0, "PBEsol": 83.4}], "agreement": {"margin": 1.0, "all methods": {"on_each_member's_sign": {"agree": 4, "disagree": 0}, "on_each_pair's_order": {"agree": 5, "disagree": 0, "too_close_to_tell": 1}}, "HSE06 against r²SCAN": {"on_each_member's_sign": {"agree": 4, "disagree": 0}, "on_each_pair's_order": {"agree": 6, "disagree": 0}, "mean_difference": -0.175, "mean_absolute_difference_as_percent_of_the_mean_size": 1.3, "mean_absolute_difference_in_changes_between_members_as_percent_of_their_mean_size": 2.9}, "PBEsol against r²SCAN": {"on_each_member's_sign": {"agree": 4, "disagree": 0}, "on_each_pair's_order": {"agree": 5, "disagree": 0, "too_close_to_tell": 1}, "mean_difference": -3.3, "mean_absolute_difference_as_percent_of_the_mean_size": 7.1, "mean_absolute_difference_in_changes_between_members_as_percent_of_their_mean_size": 10.8}}}, {"quantity": "the guest's mean stiffness against being moved alone, as a change in per cent from that of the atom that it replaces", "methods_and_checks": ["Each value is from VASP's force constants in that method, our T-matrix for one defect, and phono3py's Boltzmann equation, with our own sum over the three lowest branches. HSE06 and PBEsol take part of their force constants from r²SCAN, so the three aren't independent. Scattering by free carriers is left out, and for dopants that give them the measured added resistivity is typically four times r²SCAN's. For other impurities r²SCAN's is typically off by a factor of 1.6, either way. Both missed our pass mark of 1.5."], "members": [{"member": "InAs", "r²SCAN": 5.0, "HSE06": 5.0, "PBEsol": 8.0}, {"member": "GaAs", "r²SCAN": -4.0, "HSE06": -2.0, "PBEsol": 0.0}, {"member": "AlAs", "r²SCAN": 2.0, "HSE06": 3.0, "PBEsol": 5.0}, {"member": "BAs", "r²SCAN": -21.0, "HSE06": -15.0, "PBEsol": -15.0}], "agreement": {"margin": 2.0, "all methods": {"on_each_member's_sign": {"agree": 2, "disagree": 0, "too_close_to_tell": 2}, "on_each_pair's_order": {"agree": 5, "disagree": 0, "too_close_to_tell": 1}}, "HSE06 against r²SCAN": {"on_each_member's_sign": {"agree": 2, "disagree": 0, "too_close_to_tell": 2}, "on_each_pair's_order": {"agree": 5, "disagree": 0, "too_close_to_tell": 1}, "mean_difference": 2.25, "mean_absolute_difference_as_percent_of_the_mean_size": 28.1, "mean_absolute_difference_in_changes_between_members_as_percent_of_their_mean_size": 22.6}, "PBEsol against r²SCAN": {"on_each_member's_sign": {"agree": 2, "disagree": 0, "too_close_to_tell": 2}, "on_each_pair's_order": {"agree": 6, "disagree": 0}, "mean_difference": 4.0, "mean_absolute_difference_as_percent_of_the_mean_size": 50.0, "mean_absolute_difference_in_changes_between_members_as_percent_of_their_mean_size": 11.9}}}]}